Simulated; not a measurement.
{"step": "Al(CH3)3I* + Cu* → Al(CH3)2I* + Cu(CH3)*", "face": "η₂-CuAl(001)", "about": "Part of a network of reactions for the thermal atomic layer deposition of CuAl on itself. The slab was cut from the crystal at rev-vdW-DF2's lattice (a = 12.064, b = 4.085, c = 6.914 Å), and is 11.3 Å thick, with its lowest 70% of atoms held and Al and Cu outermost. That cell is monoclinic, with β = 124.9°. In rev-vdW-DF2 it had the lowest surface energy of 43 endings of 6 low-index faces that aren't polar, each in its smallest cell, at chemical potentials midway between those of the film's equilibria with its two neighbouring solids. In rev-vdW-DF2's tests of this slab with Cl, CO and an adatom, a finer k-mesh than the energies' moved an energy of adsorption by up to 0.02 eV (1.6%), a wider cell (where the site was the same) by 0.01 eV (1.1%), and more held layers by 0.05 eV (3.6%), where the percentages are of those energies' mean size. The film is taken to be this form of the crystal, though it may grow in another, or be amorphous.", "method": "Plane-wave PAW DFT in our DFT code. rev-vdW-DF2 made the structures and vibrations, from starts that learned potentials proposed, and r²SCAN+rVV10, optB88-vdW and RPBE are single points on those structures. optB88-vdW is close kin to rev-vdW-DF2, so their agreement shows little, and RPBE has no dispersion, so it binds large fragments too weakly. A star marks what is adsorbed. Each fragment is alone in its cell on a clean face, where a film that grows is crowded and rough. Energies are electronic, with no zero-point energy unless they say so. The slab is Al60Cu55, with its lowest 80 atoms held, in a cell of 1.23 nm² by 30 Å, with a dipole correction. Its k-mesh is 2×2 shifted for structures and 3×3 shifted for energies, which are extrapolated from a Gaussian smearing of 0.2 eV. Each energy had a search for lower electronic states. rev-vdW-DF2's also tested for a magnet, and the other methods have spin only where it found one. Wavenumbers are with the slab held still, so by the reduced mass the stretch of a bond to one of its atoms is too low, by up to about half where that atom is much the lighter. Reactants and products are each at their lowest found, and apart, from runs that aren't among those timed here. Atoms count as bonded within 1.22 times the sum of their covalent radii plus 0.1 Å, and hollows of different stacking aren't told apart.", "search": "The learned potential PET-MAD began 18 scans and 40 guesses with the bonds half made, and refined the lowest, which it also tried at 24 other places. Another learned potential climbed from 32 copies of the lowest tops. DFT tried 4 of the lowest paths, and a lower one may exist. Moves between sites and conformers are taken to be faster than the step. One calculator jumped between all these structures, which is the likely cause of any warning on its trajectory's energy.", "known_errors": ["Against 15 barriers of small molecules on Ru, Rh, Ir and NiAl, derived from measurements (three are those of functionals that match molecular beams, one of them RPBE), the mean absolute error was 0.41 eV (46% of the mean size) in rev-vdW-DF2, 0.50 (55%) in r²SCAN+rVV10, 0.35 (39%) in optB88-vdW and 0.16 (18%) in RPBE. On average rev-vdW-DF2 put the 7 from the gas 0.56 eV (77%) too low, the 5 splittings on the surface 0.29 eV (31%) too low and the 3 recombinations 0.28 eV (22%) too high. In rev-vdW-DF2, 29 differences between them of over 0.2 eV (0.87 on average) were 58% off, and 86% had the right sign. So rev-vdW-DF2 missed our pass mark (0.2 eV and 25%, with differences under 50% off and 85% right in sign). RPBE met it. Trends between faces are barely tested. No measured case had a halogen, a precursor or a large ligand, or was on Mo or a silicide.", "In all 26 whole reactions that were checked against tabulated enthalpies (of metal halides, carbonyls and RuO₄), all four methods put the way from the gaseous precursor to the film too far uphill, by a mean 1.6 to 1.9 eV a molecule (47% to 57% of the mean size). Their spread doesn't show this error, and how it's shared among the steps is unknown.", "A random 162 steps were searched again on PET-MAD alone, about three times as hard and from another seed. In rev-vdW-DF2 its top was over 0.1 eV lower (about 14% of a typical barrier) in 24, and that much higher in 11. Only 10 of the lower ones were converged saddles that lead to the products, and those were at most 0.5 eV lower.", "As a test of the program alone, VASP made r²SCAN+rVV10 single points on the same structures for 1099 steps of smaller fragments without spin. Its barriers differed from our DFT code's by a mean 0.004 eV (0.6% of their mean size), and by at most 0.03."], "outcome": "The top is a saddle that was converged on DFT's forces, with a negative curvature along its mode. DFT relaxations from its two sides gave the structures before and after it. Those could stop at 0.05 eV/Å, so either may be a shelf and no true minimum.", "top_above_the_reactants_eV": {"rev-vdW-DF2": 0.43, "r²SCAN+rVV10": 0.29, "optB88-vdW": 0.49, "RPBE": 0.4, "range": "0.20 eV, 50% of their mean size (0.20 eV without RPBE)"}, "reaction_energy_eV": {"rev-vdW-DF2": -0.86, "r²SCAN+rVV10": -1.07, "optB88-vdW": -0.75, "RPBE": -0.63, "range": "0.44 eV, 53% of their mean size (0.32 eV without RPBE)", "signs": "agree"}, "rates": {"about": "By transition-state theory, at kT/h over the highest in free energy of the top and the two sides, with no tunnelling, diffusion or count of equivalent paths. Where two fragments meet, a constant is per site, and is to be multiplied by both coverages. The adsorbate's atoms vibrate harmonically on a rigid slab, with imaginary modes and those under 50 cm⁻¹ raised to that, which understates the entropy of what is loosely bound.", "°C": [200, 300, 400], "forward": {"rev-vdW-DF2_zero_point_change_to_the_top_eV": -0.03, "rev-vdW-DF2_prefactor_over_the_top_at_300_°C_per_s": "1.5e+13", "log10_rate_constant_per_s": {"rev-vdW-DF2": [8.9, 9.7, 10.2], "r²SCAN+rVV10": [10.5, 11.0, 11.3], "optB88-vdW": [8.3, 9.2, 9.8], "RPBE": [9.2, 9.9, 10.4], "range": [2.2, 1.8, 1.5], "range_without_RPBE": [2.2, 1.8, 1.5]}}, "backward": {"rev-vdW-DF2_zero_point_change_to_the_top_eV": 0.0, "rev-vdW-DF2_prefactor_over_the_top_at_300_°C_per_s": "6.9e+13", "log10_rate_constant_per_s": {"rev-vdW-DF2": [0.1, 2.5, 4.2], "r²SCAN+rVV10": [-0.6, 2.0, 3.7], "optB88-vdW": [0.6, 2.9, 4.6], "RPBE": [2.8, 4.8, 6.1], "range": [3.4, 2.8, 2.4], "range_without_RPBE": [1.2, 0.9, 0.9]}}}, "in_rev-vdW-DF2": {"apart": {"Al(CH3)3I*": "C to 1 Al; I to 1 Al", "Cu*": "Cu to 3 Al and 2 Cu", "Al(CH3)2I*": "Al to 1 Al and 1 Cu; C to 1 Al; I to 1 Al", "Cu(CH3)*": "Cu to 3 Al and 2 Cu; C to 1 Al"}, "along_the_path": {"before": {"eV_against_the_top_on_the_structures_mesh": -0.33, "parting_Al1–C10_Å": 2.25, "forming_C10–Cu15_Å": 3.04, "bonded": "C to 1 Al; Cu to 3 Al and 2 Cu"}, "top": {"eV_against_the_top_on_the_structures_mesh": 0.0, "parting_Al1–C10_Å": 3.06, "forming_C10–Cu15_Å": 2.89, "bonded": "C to 1 Al; Cu to 3 Al and 2 Cu"}, "after": {"eV_against_the_top_on_the_structures_mesh": -1.16, "parting_Al1–C10_Å": 3.8, "forming_C10–Cu15_Å": 2.34, "bonded": "Al to 1 Al and 1 Cu; C to 1 Al (×2); I to 1 Al; Cu to 3 Al and 2 Cu"}}, "at_the_top": {"bonds_to_the_slab_Å": {"C10–Al(s)": [2.03], "Cu15–Cu(s)": [2.43, 2.59], "Cu15–Al(s)": [2.44, 2.62, 2.62]}, "own_bonds_Å": {"Al1–C2": 1.95, "Al1–C6": 1.95, "Al1–I14": 2.61, "I14–Cu15": 2.61}, "bader_charge_e": -1.03, "bader_charges_e": {"Al1": 2.16, "C2": -0.73, "C6": -0.75, "C10": -0.68, "I14": -0.6, "Cu15": -0.41}, "work_function_eV": {"clean": 4.09, "with_it": 3.64}, "d_band_centre_of_the_bonded_atoms_when_clean_eV": -3.59, "largest_move_of_a_slab_atom_Å": 0.37, "wavenumbers_cm-1": "75i 18 22 38 59 67 83 93 100 115 121 122 135 145 154 173 192 256 435 529 564 594 613 631 672 703 723 1130 1174 1186 1382 1387 1388 1398 1399 1403 2868 2922 2930 2937 2974 2995 3000 3019 3030", "structure_Å": "Al1 0.00 0.00 4.09; C2 1.24 -0.26 5.58; H3 2.14 0.36 5.50; H4 0.74 -0.01 6.52; H5 1.56 -1.31 5.65; C6 -1.50 -1.16 3.64; H7 -2.26 -0.65 3.03; H8 -1.97 -1.52 4.57; H9 -1.17 -2.05 3.07; C10 2.45 -0.34 2.28; H11 2.32 0.66 2.73; H12 3.53 -0.54 2.31; H13 1.99 -1.12 2.92; I14 -0.17 2.52 3.43; Cu15 0.26 1.22 1.21; Al(s) 1.87 -0.66 0.35; Cu(s) 0.44 0.98 -1.20; Al(s) 1.62 3.06 -0.06; Cu(s) -0.70 -0.87 0.02; Al(s) -1.83 1.34 -0.04"}}, "run_times": ["a search for a fragment's poses with the learned potential PET-MAD (129 atoms): 996 s on 16 vCPUs (AMD EPYC).", "a search for a step's saddles with the learned potential PET-MAD (130 atoms): 3,321 s on 16 vCPUs (Intel Xeon).", "rev-vdW-DF2 search for a saddle and its ends in our DFT code, with the learned potential PET-MAD choosing the steps, 2 runs (130 atoms): 1,202 to 2,849 s each on 16 vCPUs (AMD EPYC).", "rev-vdW-DF2 relaxation of a slab in our DFT code (115 atoms): 109 s on 16 vCPUs (Intel Xeon).", "rev-vdW-DF2 single point on a slab in our DFT code, with a search for lower electronic states, 3 runs (115 to 130 atoms): 36 to 521 s each on 16 vCPUs (AMD EPYC).", "r²SCAN+rVV10 single point on a slab in our DFT code, with a search for lower electronic states, 2 runs (115 to 130 atoms): 228 to 567 s each on 16 vCPUs (AMD EPYC, Intel Xeon).", "optB88-vdW single point on a slab in our DFT code, with a search for lower electronic states, 2 runs (115 to 130 atoms): 105 to 135 s each on 16 vCPUs (AMD EPYC, Intel Xeon).", "RPBE single point on a slab in our DFT code, with a search for lower electronic states, 2 runs (115 to 130 atoms): 58 to 85 s each on 16 vCPUs (AMD EPYC).", "searches for saddles and their ends with a learned potential, and not DFT (130 atoms): 35 s on one shared H100.", "rev-vdW-DF2 force constants of an adsorbate by finite differences in our DFT code, 3 runs (130 atoms): 899 to 2,739 s each on 16 vCPUs (AMD EPYC, Intel Xeon)."]}